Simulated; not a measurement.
{"molecule": "MgEtCl", "what": "The cross section and rate for the ionisation of chloro(ethyl)magnesium by electrons, with its polarisability, in the gas", "formula": "C2H5ClMg", "ligands": {"Et": "ethyl"}, "about": "Each species is calculated as one molecule in vacuum, in its lowest form found. Molecules are chosen to fill series, and some have never been made.", "series": ["The ions of MEtCl, in the gas", "The ions of MgClX, in the gas", "The ions of MgEtX, in the gas", "The ions of MgEt₂₋ₙClₙ, in the gas"], "method": {"structure": "The lowest form found of the neutral, a singlet, from starts that the learned potential OrbMol-v2 proposed. It was relaxed in ωB97X-D3(BJ), in PySCF.", "cross_section": "The binary-encounter-Bethe (BEB) model of Kim and Rudd (Phys. Rev. A 50, 3954), a formula with no fitted constant, on the binding and kinetic energies of Hartree–Fock orbitals from PySCF 2.15.1. Those are in def2-TZVP. The level with the largest share (98%) of the orbital that ωB97X-D3(BJ)'s ion lacks is moved to ωB97M-V's vertical ionisation energy, as is any that lies above that, and the others keep Hartree–Fock's energies, which are often too deep. The rates depend strongly on those levels, so they're rougher than the peak. It's the total over all the ions that a collision gives, but leaves out excitation followed by autoionisation. Orbitals of like energies are listed together. Atoms beyond Ne have that basis uncontracted, and SBKJC core potentials, after Huo and Kim (Chem. Phys. Lett. 319, 576). Ionisation from those cores is left out.", "on_G₀W₀'s_levels": "The same sum, on ωB97X-D3(BJ)'s orbitals in that basis, with their binding energies from PySCF's G₀W₀ (density-fitted, by analytic continuation), and with no level moved. Each estimates a band of the photoelectron spectrum, without spin–orbit coupling, though beyond about 20 eV a real band often breaks up into satellites. Levels that DFT puts deeper than 40 eV only keep DFT's energies, and are marked so. A level's make-up is Löwdin's, in the free atoms' orbitals.", "dipole_and_polarisability": "ωB97M-V without its VV10 term, in PySCF, with all electrons in x2c-TZVPPall and diffuse functions. The polarisability is the electronic part alone, from the dipole in small static fields."}, "checks_against_measurements": ["On 13 measured peak cross sections of main-group molecules (etchants, CO2 and halides of Si, Ga, Ge and Sn), BEB on Hartree–Fock's levels is off by a mean of 1.54 Å² (20.6%), and it misses the limits that were set beforehand (20% in values, 50% in their differences, and 85% of those with the right sign). Its mean signed error is -9.8%, and its largest is 3.71 Å². Its differences between related molecules are 38% off, and 10 of the 11 that are clearly not zero have the right sign. On those 13, BEB on G₀W₀'s levels is off by 22.7%, and misses the limits too. On 7 more (alcohols, oxides of nitrogen and C2H2), which are too few to judge, the two are off by 12.5% and 20.6%, or 16.1% and 19.5% with a rough value for SiMe4.", "The rates, and the cross sections away from the peak, aren't checked.", "On 240 measured photoelectron bands up to 20 eV, of 50 small closed-shell molecules with no metal (matched in order), G₀W₀ is off by a mean of 0.24 eV (1.6%) and at most 1.0 eV, which passes the limit of 3% that was set beforehand. On 58 measured first bands of closed shells, many with heavy atoms, G₀W₀ is off by a mean of 0.15 eV (1.3%) and at most 0.5 eV, which passes the limit of 3% that was set beforehand. Radicals' aren't checked.", "On 16 measured polarisabilities (of hydrides, halides, three metallocenes and OsO4), ωB97M-V is off by a mean of 0.31 Å³ (3.6%), which passes the limit of 6% that was set beforehand, as do its trends. It had no case like this one, so this counts as unchecked."], "vertical_ionisation_energy_eV": {"ωB97M-V": 9.28, "PBE0-D3(BJ)": 9.08, "r²SCAN-D4": 8.91, "B2GP-PLYP-D3(BJ)": 9.2, "CCSD(T)": 9.27}, "Hartree–Fock_orbitals_[binding_eV,kinetic_eV,electrons]": [[9.7, 25.2, 2, "moved to the ionisation energy"], [11.8, 21.6, 4], [13.0, 21.0, 2], [13.0, 27.3, 2], [13.5, 31.3, 2], [15.4, 24.6, 2], [16.0, 23.8, 2], [22.2, 32.8, 2], [27.1, 34.0, 2], [28.1, 14.3, 2], [304.9, 435.9, 4]], "BEB_cross_section_Å²": {"10 eV": 0.131, "12 eV": 0.547, "15 eV": 2.1, "20 eV": 5.04, "30 eV": 8.73, "50 eV": 11.4, "70 eV": 11.8, "100 eV": 11.2, "200 eV": 8.5, "500 eV": 4.82, "1000 eV": 2.88}, "its_peak": {"eV": 66, "Å²": 11.8}, "BEB_rate_coefficient_for_Maxwellian_electrons_m³_per_s": {"kT = 2 eV": {"value": 3.6e-16, "with_the_methods'_highest_and_lowest_ionisation_energies": [3.6e-16, 4.1e-16]}, "kT = 3 eV": {"value": 2.8e-15, "with_the_methods'_highest_and_lowest_ionisation_energies": [2.8e-15, 3.1e-15]}, "kT = 5 eV": {"value": 1.8e-14, "with_the_methods'_highest_and_lowest_ionisation_energies": [1.8e-14, 1.9e-14]}, "kT = 10 eV": {"value": 8.9e-14, "with_the_methods'_highest_and_lowest_ionisation_energies": [8.9e-14, 9.1e-14]}}, "on_G₀W₀'s_levels": {"G₀W₀_levels_[binding_eV,kinetic_eV,electrons,make-up]": [[9.4, 26.0, 2, "70% C 2p"], [11.3, 21.7, 4, "99% Cl 3p"], [12.4, 21.1, 2, "86% Cl 3p"], [12.5, 27.9, 2, "51% C 2p, 47% H 1s"], [12.8, 31.8, 2, "76% C 2p"], [14.5, 25.0, 2, "66% C 2p, 29% H 1s"], [15.1, 24.2, 2, "64% C 2p, 32% H 1s"], [19.9, 33.8, 2, "39% C 2s, 37% H 1s"], [23.7, 34.9, 2, "61% C 2s, 31% H 1s"], [23.8, 14.4, 2, "95% Cl 3s"], [279.0, 435.5, 4, "99% C 1s", "DFT's"]], "BEB_cross_section_Å²": {"10 eV": 0.104, "12 eV": 0.619, "15 eV": 2.46, "20 eV": 5.64, "30 eV": 9.68, "50 eV": 12.5, "70 eV": 12.7, "100 eV": 12.0, "200 eV": 9.09, "500 eV": 5.14, "1000 eV": 3.07}, "its_peak": {"eV": 64, "Å²": 12.8}, "BEB_rate_coefficient_for_Maxwellian_electrons_m³_per_s": {"kT = 2 eV": 3.9e-16, "kT = 3 eV": 3.2e-15, "kT = 5 eV": 2e-14, "kT = 10 eV": 9.9e-14}, "agreement": "Its first level, at 9.39 eV, is 1% above ωB97M-V's vertical ionisation energy. Its peak is 8% above that on Hartree–Fock's levels, and its rate at kT = 3 eV is 13% above theirs."}, "in_ωB97M-V": {"dipole_moment_D": 2.29, "mean_polarisability_Å³": 9.87}, "atoms_in_ωB97X-D3(BJ)_Å": "Mg 0.000 0.000 0.000; C 2.431 -1.348 1.304; C 2.033 -0.168 0.400; H 1.951 -1.290 2.286; H 3.512 -1.389 1.481; H 2.145 -2.311 0.868; H 2.570 -0.239 -0.554; H 2.377 0.771 0.851; Cl -2.149 0.159 -0.403", "run_times": ["ωB97X-D3(BJ) relaxations of a neutral species, with its vibrations, and its single points in four functionals and with spin–orbit coupling, and its ions at that structure, its Hartree–Fock orbitals and its dipole in small fields, in PySCF (9 atoms): 290 s on 4 vCPUs (AMD EPYC).", "ωB97X-D3(BJ) single points of a neutral and its cation, with the neutral's Hartree–Fock orbitals and G0W0 levels, in PySCF (9 atoms): 41 s on 4 vCPUs (AMD EPYC)."]}